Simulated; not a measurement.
{"formula": "RbTlSiTe2S", "space_group": "C2/m", "property": "effective masses", "method": {"name": "r²SCAN+rVV10 without spin–orbit coupling or phonons, as the bare bands' conductivity masses, averaged over each edge's carriers at 300 K", "program": "The DFT code and BoltzTraP2 26.3.1", "known_error": "In our tests against HSE06 with spin–orbit coupling, r²SCAN's mean masses were 8% off for the electrons of 12 semiconductors and 13% off for the holes of nine, which were mostly too light."}, "notes": ["A carrier's mass is the harmonic mean over directions.", "The distance to the next band is the least at one k-point, among the states within 0.1 eV of the edge.", "Spin–orbit coupling on its heavy atoms can change the masses markedly.", "Coordinates of k are in the reciprocal axes of the conventional cell.", "The remaining notes are on the crystal's structure and ground state.", "The gap in r²SCAN+rVV10 is typically 20 to 30% too narrow, by our tests.", "With spin–orbit coupling a gap in r²SCAN+rVV10 is usually too narrow, so it needn't be nearer the real one than the gap without."], "structure": {"cell": {"a": 13.946, "b": 7.069, "c": 10.349, "beta": 127.09}, "sites": [["Rb", "4i", 0.2428, 0, 0.8511], ["Tl", "4i", 0.3901, 0, 0.617], ["Si", "4i", 0.1041, 0, 0.1724], ["Te", "4i", 0.0909, 0, 0.399], ["Te", "4i", 0.3127, 0, 0.2584], ["S", "4g", 0, 0.2293, 0]], "relaxed_in": "r²SCAN+rVV10", "starting_structure": "a calculated one from the Open Quantum Materials Database"}, "values": {"electron_mass_mₑ": 0.76, "electron_masses_by_direction_mₑ": {"along a": 0.36, "normal to the ab plane": 1.2, "along b": 3.6}, "electron_density_of_states_mass_mₑ": 1.6, "effective_density_of_conduction_states_at_300_K_per_cm3": 4.9e+19, "conduction_bottom_at": "near k = (1, 0.25, 0)", "distance_to_the_next_conduction_band_eV": 0.43, "hole_mass_mₑ": 0.69, "hole_masses_by_direction_mₑ": {"along b": 0.24, "at 4° from a": 4.7, "at 4° from the normal to the ab plane": 20}, "hole_density_of_states_mass_mₑ": 4.3, "effective_density_of_valence_states_at_300_K_per_cm3": 2.3e+20, "valence_top_at": "near k = (0.03, 0.54, −0.34)", "distance_to_the_next_valence_band_eV": 0.0}, "ground_state": {"method": "r²SCAN+rVV10", "program": "dft", "energy_above_hull_meV_per_atom": 8, "magnetic_order": "none"}, "run_times": {"this_property": ["r²SCAN+rVV10 single point with band energies, 6 runs (12 atoms, 30 k-points): from 12 s (bands at 46 k-points) to 49 s (bands at 320 k-points) on 16 vCPUs (Intel Xeon), summing to 3.1 min.", "r²SCAN+rVV10 single point with band energies (12 atoms, 30 k-points, bands at 2 k-points): 22 s on 4 vCPUs (Intel Xeon).", "BoltzTraP2, band interpolation and Boltzmann transport (12 atoms, 4 bands, 806 irreducible k-points): 29 s on 4 vCPUs (AMD EPYC).", "Together these used 53 vCPU-minutes."]}}